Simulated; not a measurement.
{"material": "amorphous Zn₅₈Sn₄₂ oxide", "nominal_atomic_percent": {"O": 58.68, "Sn": 17.36, "Zn": 23.97}, "how_its_cells_were_made": "The learned potential PET-MAD-S 1.6 cooled 6 melts of about 100 atoms (starting temperature 2900 to 3700 K) at 64 to 82 K/ps, with its pressure corrected to DFT's, to 45% of their starting temperature, and then to 300 K in a few ps. VASP, in r²SCAN+rVV10 without spin, then relaxed each glass's atoms and volume at 0 K. Springs kept the hot anions from pairing. So fast a quench leaves more disorder than a real glass has, and the composition may really crystallise or unmix.", "cell": "Number 5 of 6. One cell's values scatter about the glass's.", "atoms_in_the_cell": {"O": 60, "Sn": 18, "Zn": 24}, "structure": {"method": "A learned potential's quench, last relaxed in r²SCAN+rVV10 by our DFT code.", "cubic_cell_side_angstrom": 10.785, "positions_angstrom": {"O": [[2.47, 1.23, 0.72], [5.74, 5.28, 2.89], [9.6, 0.22, 5.19], [0.62, 3.02, 3.83], [1.7, 9.23, 10.37], [4.0, 8.96, 4.4], [8.09, 9.33, 2.61], [8.68, 2.48, 10.39], [0.35, 5.35, 2.48], [0.26, 0.35, 2.39], [3.96, 3.87, 10.39], [4.8, 0.61, 5.28], [7.03, 9.88, 10.12], [5.6, 2.58, 2.48], [0.23, 7.79, 7.39], [4.94, 6.01, 7.84], [7.26, 4.12, 8.23], [8.23, 5.13, 5.84], [1.04, 10.23, 7.74], [5.27, 10.54, 1.74], [2.91, 0.67, 3.35], [3.45, 9.59, 6.79], [5.89, 7.92, 2.78], [1.13, 9.46, 4.75], [2.29, 5.05, 7.35], [3.64, 6.18, 1.53], [8.06, 3.84, 2.55], [6.11, 7.29, 5.51], [2.83, 8.61, 1.95], [9.31, 7.98, 5.28], [5.4, 4.26, 5.75], [10.73, 7.86, 2.12], [6.0, 1.82, 10.45], [8.4, 6.5, 3.26], [10.29, 2.58, 6.84], [7.5, 7.43, 0.64], [9.66, 10.13, 0.13], [10.61, 0.99, 9.37], [2.96, 3.62, 2.61], [9.3, 9.68, 7.92], [1.65, 6.0, 10.45], [3.08, 7.66, 8.85], [3.08, 6.09, 4.48], [4.87, 2.01, 8.11], [1.77, 1.36, 5.98], [8.52, 1.24, 1.94], [7.0, 9.76, 5.12], [10.03, 7.62, 10.15], [2.03, 2.74, 8.84], [7.27, 2.39, 5.35], [3.98, 10.76, 9.72], [4.83, 8.14, 10.71], [0.29, 2.85, 1.16], [7.89, 7.0, 7.81], [0.16, 5.69, 5.43], [6.41, 4.38, 0.44], [7.35, 0.88, 7.74], [10.14, 5.04, 8.17], [5.86, 9.24, 7.9], [9.13, 5.2, 0.48]], "Sn": [[4.04, 7.31, 3.21], [2.89, 7.57, 0.13], [10.77, 6.29, 0.71], [10.49, 9.41, 6.19], [2.81, 10.59, 5.16], [0.99, 1.5, 7.83], [10.1, 1.22, 0.62], [5.27, 9.21, 5.96], [5.81, 0.38, 9.01], [7.18, 2.48, 1.13], [4.52, 4.29, 1.55], [7.44, 5.68, 1.68], [6.59, 5.65, 6.86], [10.73, 9.34, 9.38], [9.56, 6.41, 6.8], [7.49, 8.06, 4.12], [1.75, 2.01, 2.38], [6.31, 9.01, 1.07]], "Zn": [[3.5, 10.43, 0.96], [8.37, 3.31, 6.69], [3.43, 1.93, 9.96], [0.59, 4.29, 6.78], [1.11, 9.37, 2.65], [9.14, 8.54, 1.11], [7.72, 0.59, 5.83], [2.87, 9.65, 8.62], [9.19, 10.78, 3.24], [1.81, 4.84, 3.68], [2.48, 4.57, 9.3], [8.75, 1.18, 8.87], [5.41, 2.29, 6.29], [6.55, 3.77, 4.05], [10.31, 6.64, 3.8], [7.71, 8.73, 8.63], [1.85, 6.87, 7.65], [4.95, 0.88, 3.29], [5.71, 3.5, 9.29], [8.82, 4.41, 9.49], [0.01, 1.77, 5.06], [5.05, 7.64, 8.83], [9.97, 3.75, 2.55], [3.8, 5.3, 6.14]]}}, "density": {"method": "The volume that VASP's r²SCAN+rVV10 gave after the learned potential's quench.", "known_error": "It was 4% from the measured density (root mean square) in 45 oxide glasses and dense films.", "g_per_cm3": 6.18}, "thermal_conductivity": {"method": "Calculated by the harmonic theory of Allen and Feldman, in r²SCAN+rVV10 without spin, by our plane-wave PAW DFT code. That relaxed the cell's atoms again at its volume, to 0.003 eV/Å, and found its force constants by perturbation theory, at 500 eV and Γ. They were interpolated to 4×4×4 wavevectors, with the long-ranged forces of the Born charges. A mode's diffusivity sums its couplings to the others by the heat flux, and we gave that sum's delta function a Gaussian's standard deviation of 0.98 meV, which is four spacings of the lower half of the modes. The modes have Bose–Einstein statistics, and the structure is frozen at every temperature. Anharmonicity, the long free paths of sound waves, any electrons' heat and a film's interfaces are left out.", "known_error": "It usually reads low, and it failed its check on films. For about 55 bulk oxide glasses at room temperature, it gave a median 0.8 of the measured value, and 0.65 to 1.1 for eight in ten. About a quarter of those were measured as diffusivities, which we multiplied by our own heat capacities. For 19 oxide and nitride films the median was 0.8 too, but that range was 0.5 to 1.6, and it predicted the changes between one laboratory's films no better than assuming none. In–Zn and In–Ga–Zn oxides read 0.45 to 0.75, and no oxide of Hf or Zr could be checked. Other temperatures are nearly unchecked, and the cold values can be much lower still, as Si₃N₄'s was at 100 K.", "at_300_k_w_per_m_k": 0.801, "along_x_y_and_z_at_300_k_w_per_m_k": [0.826, 0.781, 0.797], "by_temperature_w_per_m_k": {"100 K": 0.452, "150 K": 0.594, "200 K": 0.69, "250 K": 0.756, "300 K": 0.801, "400 K": 0.856, "500 K": 0.885, "600 K": 0.903}}, "dielectric_response": {"method": "Perturbation theory in r²SCAN+rVV10 by our DFT code, on a shifted 2×2×2 mesh, with the ions' part from the harmonic modes at Γ. One soft mode can dominate that part in a cell.", "known_error": "These weren't themselves checked against measurements. In 356 oxide cells both constants were a median 2% above those of a method in VASP, whose static constant erred by about 25% against measured oxides. That one was 1.6 to 1.8 times too high for five of nine films with much La or Zr, and only 0.4 to 0.6 of the four highest measured constants, those of Nb₂O₅, SrTa₂O₆, LaLuO₃ and a bismuth borate.", "electronic_dielectric_constant": 4.27, "static_dielectric_constant": 15.7, "mean_born_charges_e": {"O": -2.07, "Sn": 3.97, "Zn": 2.19}}, "run_times": ["r²SCAN+rVV10 relaxation, perturbation theory with a field and Allen–Feldman sums in our DFT code (102 atoms): 658 s on 16 vCPUs (AMD EPYC)."]}